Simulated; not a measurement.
{"formula": "MgHgZn2Se4", "space_group": "I-42m", "property": "point defect", "of": {"defect": "Mg on Zn's site"}, "method": {"name": "DD-RSH-CAM supercell at one k-point, with the atoms held where r²SCAN+rVV10 left them after a search in PBEsol, and corrected for its size", "program": "VASP 6.6.1, with our DFT code for the band gap and the permittivities, and pydefect 0.10.1 for the correction"}, "notes": ["Charges from +2 to −2 were calculated, in a supercell of 48 atoms whose images lie 10.9 Å apart. There, at one mean-value k-point, away from Γ, VASP relaxed 15 defect structures with PBEsol, and then, with r²SCAN+rVV10, the best at each charge that the defect held. A relaxation stops, often at its first step in the second functional, once it is predicted to gain under 4 meV more in the first or 8 meV in the second, and that gain is counted. One that runs out of steps may have up to 50 meV left. The size correction (after Kumagai and Oba) uses a static permittivity of 10.7 to 10.8 by axis.", "An electron that might trap itself beside it wasn't sought. Only the nearest neighbours are listed, so longer bonds may be left out.", "The remaining notes are on the crystal's structure and ground state.", "The gap in r²SCAN+rVV10 is typically 20 to 30% too narrow, by our tests.", "With spin–orbit coupling a gap in r²SCAN+rVV10 is usually too narrow, so it needn't be nearer the real one than the gap without."], "caution": "Some of these results are doubtful; see the notes after them.", "values": {"host_band_gap_eV": 2.52, "stable_charges": [0], "transition_levels": []}, "structure": {"cell": {"a": 5.789, "c": 11.845}, "sites": [["Mg", "2a", 0, 0, 0], ["Hg", "2b", 0, 0, 0.5], ["Zn", "4d", 0, 0.5, 0.25], ["Se", "8i", 0.2421, 0.2421, 0.1352]], "relaxed_in": "r²SCAN+rVV10", "starting_structure": "a calculated one from the Alexandria database"}, "ground_state": {"method": "r²SCAN+rVV10", "program": "our DFT code", "energy_above_hull_meV_per_atom": 29, "magnetic_order": "none"}, "notes_on_the_results": {"notes": ["VASP then ran DD-RSH-CAM on two of the defect's structures and on the perfect cell, with the atoms held. Those are the states that were stable in r²SCAN or might become so, and the hybrid hasn't tested any other charge. The valence-band top is the perfect cell's highest level, moved by r²SCAN's step from its k-point to the true top, and the gap of 2.5 eV is DD-RSH-CAM's by our DFT code. These values leave out spin–orbit coupling, which narrows the ground state's gap by 0.11 eV. DD-RSH-CAM's share of exact exchange falls from 100% at short range to 15% at long range, which is the inverse of the crystal's electronic permittivity, and is half way between at 0.4 Å.", "The defect is neutral at every Fermi level, with no level found in the gap. No positive state was found to be stable in the gap (though the crossing (+2/0) lies only 0.18 eV inside the valence band). No negative state was found to be stable in the gap.", "Counting from the valence-band top, the study from r²SCAN+rVV10's energies, in HSE06's gap of 2.0 eV, has no level in the gap.", "At a charge of 0, it has 4 Se at 2.56 Å, where Zn had 4 Se at 2.46 Å.", "At a charge of +2, DD-RSH-CAM leaves a force of 0.8 eV/Å, net of any in the perfect cell, on an atom of a localised state that misses being stable by 0.36 eV, so that state might gain up to some tenths of an eV by relaxing."], "on_the_method": {"known_error": "This sort of defect wasn't checked systematically, but donors' levels deeper than 0.1 eV were 0.4 eV from measured ones on average, and anion vacancies' 0.2 eV."}}, "run_times": {"this_property": ["Our DFT code, r²SCAN DFPT permittivity and Born charges with their ground state (8 atoms, 147 k-points, further k-points of its own for the field's response): 34 s on 16 vCPUs (AMD EPYC).", "Our DFT code, RPA@r²SCAN dielectric matrix at one q-point with its ground state (8 atoms, 4 k-points, 828 empty bands, 150 eV screening cutoff): 21 s on 16 vCPUs (AMD EPYC).", "Our DFT code, DD-RSH-CAM single point (8 atoms, 75 k-points): 36 s on 16 vCPUs (AMD EPYC).", "Our DFT code, r²SCAN single point, 2 runs (8 atoms): 5 s (75 k-points) and 17 s (200 k-points) on 4 vCPUs (AMD EPYC).", "Our DFT code, r²SCAN single point with band energies, 2 runs (8 atoms, 75 k-points): 11 s (bands at 3 k-points) and 13 s (bands at 49 k-points) on 4 vCPUs (AMD EPYC).", "Our DFT code, HSE06 single point (8 atoms, 75 k-points): 39 s on 16 vCPUs (AMD EPYC).", "Our DFT code, r²SCAN single point with band energies (8 atoms, 5×5×5 k-mesh, bands at 4 k-points): 11 s on 4 vCPUs (AMD EPYC).", "Our DFT code, r²SCAN DFPT Γ-point phonons, permittivity and Born charges with their ground state (8 atoms, 147 k-points, further k-points of its own for the field's response): 54 s on 16 vCPUs (AMD EPYC).", "pydefect, finite-size charge corrections, 15 runs: 2 to 4 s each on 4 vCPUs (AMD EPYC), summing to 43 s.", "Its runs, timed or not, include those on the perfect crystal, and the semilocal search for the defect's structures."]}}